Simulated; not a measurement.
{"material": "amorphous Ge₄₀Sb₂₁Te₃₉", "family": "selector and phase-change alloys", "design": {"base": "Ge", "second": "Te", "second_percent": 39, "third": "Sb", "third_percent": 21, "fourth": null, "fourth_percent": 0}, "nominal_atomic_percent": {"Ge": 40.0, "Sb": 21.0, "Te": 39.0}, "method": "One cell of this glass, which learned potentials quenched from the melt and DFT then relaxed. One cell's values scatter about the glass's. The melts were cooled under a load, which was chosen to bring six trial glasses near their measured densities. So fast a quench leaves more disorder than a real glass has, and the composition may really crystallise or unmix. VASP then calculated the cells in r²SCAN+rVV10 at one k-point, without spin. A cell counts as relaxed if no force is over 0.15 eV/Å. A learned potential proposes how the ions follow a strain or a field, and directions in which it slides are pinned. That can leave one cell's modulus a fifth too high. The moduli are Voigt's averages, an upper bound. Neighbours are counted within 0.4 Å of the sum of their covalent radii but not across four-membered rings, and their means are over the atoms. The mean bond length averages each kind of bond's median. The formation energy is from the elements' crystals and molecules, whose runs had their own cutoff and k-meshes, with no correction. The electrons' responses are plain r²SCAN's. The spectrum is of independent electrons on a finer mesh, with the empty bands raised by HSE06's shift. Tauc's line is fitted where α is 100,000 to 400,000 per cm. The index is at 1550 nm, from that spectrum alone. The index leaves out the defects' absorption, below the Tauc gap or under 0.25 eV in r²SCAN. A nearly gapless cell's index can be a fifth from the others'.", "check_against_measurements": {"summary": "Against measurements on chalcogenide films and glasses, this method's mean error, and its root-mean-square error in a change, were: density 3% low and 4% (32 cases, and 1 with no value); Young's modulus 14% low and 20% (32 cases); index 7% high and 11% (18 cases); dielectric constant κ 4% high and 24% (8 cases, and 2 with no value); Tauc gap 22% low and 29% (27 cases). Over amorphous materials of all sorts, they were 1% high and 2% for 50 bond lengths, and 1% high and 13% for 53 coordination numbers. Between like materials the Tauc gap did no better than predicting no change. There were too few cases to judge dielectric constant κ. No formation energy or thermal conductivity was compared.", "properties": {"density": {"bar": "met", "least_change_taken_as_resolved": "10%"}, "Young's modulus": {"bar": "missed, with an error in a change of 20%, against a bar of 13% and 44% for predicting no change", "least_change_taken_as_resolved": "22%"}, "refractive index": {"bar": "missed, with an error in a change of 11%, against a bar of 3.5% and 22% for predicting no change", "least_change_taken_as_resolved": "13%"}, "mean bond length": {"bar": "missed, with an error in a change of 2.7% among films, against a bar of 2% and 22% for predicting no change", "least_change_taken_as_resolved": "4%"}, "mean coordination number": {"bar": "missed, with an error in a change of 13% (15% among films), against a bar of 10% and 69% for predicting no change", "least_change_taken_as_resolved": "17%"}}, "failed": {"Tauc gap, between like materials": "an error in a change of 29%, against a bar of 9% and 24% for predicting no change"}}, "atoms_in_the_cell": {"Ge": 39, "Sb": 20, "Te": 38}, "density_g_per_cm3": 5.577, "youngs_modulus_gpa": 31.625, "mean_coordination": 3.134, "mean_bond_length_angstrom": 2.702, "formation_energy_ev_per_atom": 0.074, "bulk_modulus_gpa": 22.688, "shear_modulus_gpa": 12.474, "failures": [], "structure_from_the_learned_potential": {"cubic_cell_side_angstrom": 14.406, "positions_angstrom": {"Ge": [[1.656, 10.436, 9.644], [2.606, 14.206, 0.938], [4.99, 5.639, 9.86], [2.059, 8.516, 1.191], [0.214, 3.782, 1.924], [11.801, 2.886, 6.919], [13.162, 9.722, 7.115], [10.924, 9.92, 8.331], [0.543, 10.91, 5.757], [5.807, 8.525, 0.166], [2.284, 10.189, 13.852], [10.326, 12.674, 13.416], [9.261, 6.403, 9.463], [13.849, 11.937, 12.613], [0.175, 12.608, 3.896], [4.364, 11.583, 2.983], [5.375, 10.996, 11.217], [6.323, 11.853, 4.456], [9.391, 12.528, 11.097], [5.351, 7.928, 2.577], [13.154, 5.036, 3.559], [4.663, 5.216, 5.816], [7.361, 8.354, 3.913], [4.703, 10.589, 13.596], [1.111, 1.63, 5.23], [3.388, 9.315, 3.115], [14.281, 7.342, 4.084], [8.986, 5.117, 11.505], [14.124, 3.723, 13.931], [2.642, 6.366, 0.105], [8.324, 1.515, 0.547], [8.273, 1.389, 12.357], [6.923, 5.556, 6.808], [9.173, 6.541, 13.563], [4.854, 5.616, 3.343], [10.073, 1.572, 2.412], [7.168, 3.532, 11.72], [5.917, 4.479, 13.6], [12.009, 0.164, 1.818]], "Sb": [[8.922, 12.367, 3.544], [8.39, 9.107, 14.125], [8.421, 0.085, 9.536], [1.107, 3.748, 8.94], [11.487, 3.71, 14.127], [5.8, 3.063, 9.485], [2.511, 3.635, 11.548], [7.289, 12.209, 8.027], [6.751, 3.682, 3.681], [4.176, 2.587, 14.392], [4.74, 6.748, 12.864], [0.655, 13.858, 8.562], [10.906, 14.154, 7.968], [2.895, 4.399, 1.905], [6.872, 7.396, 8.703], [11.067, 3.54, 11.312], [0.82, 5.756, 12.622], [4.943, 13.451, 10.184], [12.736, 5.677, 10.188], [4.982, 12.744, 0.678]], "Te": [[0.892, 12.101, 0.614], [13.056, 1.945, 9.201], [7.959, 3.315, 7.701], [6.542, 9.729, 5.98], [11.717, 10.519, 13.546], [5.992, 1.456, 1.964], [12.113, 8.513, 5.075], [14.376, 1.214, 2.461], [9.734, 11.89, 6.503], [2.12, 8.741, 5.359], [2.95, 13.682, 3.664], [5.766, 0.348, 12.559], [2.422, 12.019, 7.197], [13.998, 8.633, 1.806], [11.059, 7.998, 10.655], [5.865, 13.757, 6.172], [11.991, 12.207, 2.852], [10.7, 3.857, 3.418], [14.12, 3.96, 5.865], [2.332, 13.104, 11.141], [7.918, 4.842, 0.847], [4.108, 9.296, 9.726], [2.523, 1.483, 7.869], [7.986, 10.269, 10.887], [4.549, 2.693, 5.299], [3.176, 5.872, 7.88], [11.615, 6.501, 0.045], [8.582, 6.289, 4.915], [0.563, 9.401, 12.079], [11.233, 5.535, 7.76], [12.105, 0.195, 13.578], [8.836, 0.652, 4.49], [0.362, 8.162, 8.394], [0.752, 1.666, 12.691], [8.295, 13.048, 0.642], [11.738, 12.057, 9.866], [9.338, 9.19, 2.436], [13.621, 14.201, 5.918]]}}, "structure_relaxed_by_dft": {"cubic_cell_side_angstrom": 14.442, "positions_angstrom": {"Ge": [[1.468, 10.466, 9.79], [2.627, 14.249, 0.94], [4.671, 5.637, 9.901], [2.053, 8.445, 1.208], [0.118, 3.881, 1.87], [11.779, 2.915, 7.031], [13.38, 9.939, 7.036], [11.168, 10.122, 8.217], [0.793, 11.002, 5.723], [5.889, 8.515, 0.162], [2.329, 10.173, 13.946], [10.324, 12.715, 13.602], [8.94, 6.235, 9.392], [13.985, 12.023, 12.689], [0.292, 12.734, 3.891], [4.251, 11.614, 3.162], [5.328, 11.06, 11.249], [6.373, 11.834, 4.429], [9.366, 12.59, 11.262], [5.39, 7.928, 2.55], [13.123, 5.122, 3.558], [4.54, 5.164, 5.762], [7.414, 8.283, 3.927], [4.74, 10.573, 13.648], [1.09, 1.74, 5.287], [3.405, 9.28, 3.124], [14.392, 7.333, 4.181], [8.756, 5.088, 11.547], [14.16, 3.742, 13.852], [2.654, 6.33, 0.03], [8.394, 1.999, 0.525], [8.414, 1.44, 12.414], [6.752, 5.581, 6.866], [9.485, 6.983, 12.995], [4.759, 5.601, 3.28], [10.154, 1.571, 2.329], [7.028, 3.424, 11.814], [5.94, 4.382, 13.787], [12.152, 0.275, 1.677]], "Sb": [[8.995, 12.237, 3.316], [8.449, 9.239, 14.213], [8.588, 0.15, 9.578], [1.1, 3.744, 8.988], [11.49, 3.632, 14.027], [5.577, 3.059, 9.602], [2.576, 3.53, 11.552], [7.542, 12.314, 8.027], [6.719, 3.717, 3.572], [4.21, 2.431, 14.437], [4.848, 6.66, 12.955], [0.82, 13.815, 8.646], [11.064, 14.219, 8.074], [2.845, 4.324, 1.802], [6.579, 7.382, 8.804], [10.841, 3.512, 11.247], [0.931, 5.732, 12.503], [5.09, 13.595, 10.246], [12.494, 5.771, 10.388], [4.937, 12.625, 0.83]], "Te": [[0.958, 12.074, 0.721], [13.11, 2.08, 9.31], [7.752, 3.303, 7.792], [6.695, 9.741, 5.98], [11.813, 10.589, 13.417], [6.115, 1.387, 1.943], [12.206, 8.536, 5.182], [0.08, 1.285, 2.439], [10.003, 11.932, 6.51], [2.243, 8.753, 5.412], [2.981, 13.889, 3.712], [6.09, 0.071, 12.724], [2.632, 12.157, 7.243], [14.042, 8.662, 1.906], [10.636, 7.977, 10.72], [6.104, 13.805, 6.162], [12.054, 12.37, 2.703], [10.721, 3.878, 3.365], [14.056, 4.044, 5.911], [2.49, 13.328, 11.225], [8.069, 4.689, 0.888], [3.941, 9.297, 9.898], [2.512, 1.535, 7.844], [7.926, 10.283, 10.991], [4.461, 2.653, 5.2], [2.991, 5.916, 7.71], [11.736, 6.451, 14.241], [8.519, 6.211, 5.033], [0.533, 9.424, 12.202], [11.155, 5.578, 7.855], [12.142, 0.215, 13.468], [8.925, 0.498, 4.331], [0.132, 8.282, 8.655], [0.792, 1.585, 12.797], [8.11, 12.783, 0.634], [11.778, 12.146, 10.046], [9.478, 8.875, 2.429], [13.714, 14.258, 5.95]]}}, "run_times": ["melt and quench on a learned NEP in LAMMPS, and an anneal on PET-MAD-S 1.6, 6 runs (97 to 103 atoms): 1,094 to 1,208 s each on 4 vCPUs (AMD EPYC).", "r²SCAN+rVV10 relaxation in VASP, 6 runs (97 to 103 atoms): 450 to 2,589 s each on 16 vCPUs (AMD EPYC, Intel Xeon).", "r²SCAN response to a field in VASP, 3 runs (97 to 103 atoms): 3,235 to 4,448 s each on 16 vCPUs (AMD EPYC).", "r²SCAN+rVV10 force constants in VASP, 3 runs (97 to 103 atoms): 387 to 688 s each on 16 vCPUs (AMD EPYC, Intel Xeon).", "r²SCAN+rVV10 elastic constants in VASP, 6 runs (97 to 103 atoms): 874 to 1,640 s each on 16 vCPUs (AMD EPYC, Intel Xeon).", "HSE06 levels in VASP, 4 runs (97 to 103 atoms): 154 to 333 s each on 16 vCPUs (AMD EPYC, Intel Xeon).", "r²SCAN optical spectrum in VASP, 4 runs (97 to 103 atoms): 464 to 871 s each on 16 vCPUs (AMD EPYC, Intel Xeon).", "r²SCAN response to a field in VASP, with no result: 126 s on 16 vCPUs (AMD EPYC)."]}